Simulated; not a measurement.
{"formula": "Pd3BiP", "space_group": "Imma", "property": "optical response and colour of a metal", "method": {"name": "r²SCAN", "program": "dft", "known_error": "In our tests on 21 metals, its reflectance near 633 nm missed the measured one by 4 percentage points in the median, but by 19 to 28 in copper, TiN and AuAl₂, and in an earlier test by 38 in VN."}, "notes": ["The spectrum is that of independent particles, without local fields or spin–orbit coupling. The free electrons' damping isn't calculated, but taken as 0.1 eV. The transitions between bands are smeared by 0.1 eV, and their lifetimes, which would smooth peaks and dips, are left out.", "A reflectance is a flat surface's at normal incidence, and the colour is that of its mirror reflection in daylight. They and ε are means over polarisations. The film is free-standing and has that mean ε, and the sunlight is AM1.5G. The sphere is far smaller than the wavelength, and a value for a range is a mean over photon energy.", "The lowest plasmon is taken as the first energy at which ε₁ rises through zero with an ε₂ under 2, or under 5 if that zero is sharp. The strongest peak of energy loss can lie far higher. Over 8 eV ε₁ often grazes zero, so the plasmon can be many eV wide, and another zero could have counted. Its energy hasn't been tested against measurement."], "structure": {"cell": {"a": 5.96, "b": 9.44, "c": 6.633}, "sites": [["Pd", "4e", 0, 0.25, 0.0249], ["Pd", "8g", 0.25, 0.5739, 0.25], ["Bi", "4e", 0, 0.25, 0.4655], ["P", "4a", 0, 0, 0]], "relaxed_in": "r²SCAN", "starting_structure": "a calculated one from the Alexandria database"}, "values": {"unscreened_plasma_energy_of_free_electrons_eV": 4.34, "least_unscreened_plasma_energy_over_polarisations_eV": 4.09, "polarisation_of_plasmon_and_onset": "along a", "lowest_plasmon_eV": 12.75, "interband_onset_eV": null, "reflectance_percent": {"450 nm": 54, "550 nm": 55, "633 nm": 52, "650 nm": 52}, "permittivity_at_633_nm": {"ε1": 2.1, "ε2": 20}, "interband_ε2": {"0.5 eV": 39, "0.75 eV": 23, "1 eV": 28, "1.25 eV": 22, "1.5 eV": 22, "2 eV": 20, "3 eV": 13, "5 eV": 6.8}, "colour_CIELAB": {"L*": 78, "a*": -2, "b*": 0, "C*": 2}, "sunlight_absorbed_by_an_opaque_piece_percent": 43, "daylight_through_a_10_nm_film_percent": 21, "width_of_hyperbolic_range_eV": 0.0, "absorption_of_a_small_sphere_in_water_um2_per_um3": {"400 to 700 nm": 15, "700 to 1350 nm": 5.7}, "mean_interband_ε2_from_800_to_2500_nm": 25}, "ground_state": {"method": "r²SCAN", "program": "dft", "energy_above_hull_meV_per_atom": 87, "magnetic_order": "none"}, "notes_on_the_results": {"notes": ["The free electrons' plasma energy is 4.34 eV (4.6 along a, 4.1 along b and 4.3 along c). The plasmon is given for light polarised along a, where the crystal conducts best. That polarisation's ε₁ first rises through zero at 1.79 eV, but with an ε₂ of 14 that is too damped to count as a plasmon. The lowest zero that is sharp, or has little loss, is the plasmon at 12.75 eV.", "For light polarised along a, the ε₂ of the transitions between bands is already over 1 at 0.3 eV, the lowest energy that is looked at, so no onset is given. A clear window, in which it stays under 1 just above the plasmon, is looked for only where the plasmon lies under 5 eV.", "At 633 nm, by axis, ε is 3.1 + 15i along a, −0.34 + 25i along b and 3.6 + 22i along c. Depending on the polarisation, it reflects 45% along a, 57% along b and 53% along c, a contrast of 12 points.", "The absorption of a small sphere of it in water has no strong, clear peak between 0.5 and 5 eV, but rises to 75 μm² per μm³ by 5 eV. The sphere's plasmon needs ε₁ near −3.5 and a small ε₂.", "From 0.77 eV to 1.79 eV, ε₁ is negative for one polarisation and positive for another, and that is the widest of several such stretches. But to count as hyperbolic it has to be larger in size than ε₂ in both, and no such range is 0.05 eV wide. Within that stretch it comes nearest at 1.32 eV, where ε is −8.6 + 23i along a, 9.8 + 26i along b and 3.3 + 19i along c."]}, "run_times": {"this_property": ["r²SCAN single point with independent-particle optics (10 atoms, 384 k-points, 161 bands, k·p interpolation between the k-points): 4.1 min on 4 vCPUs (Intel Xeon)."]}}